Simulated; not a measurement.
{"formula": "Ba3Sc2O5F2", "space_group": "I4/mmm", "property": "lattice thermal conductivity", "of": {"temperature_K": 300}, "method": {"name": "the phonons' Boltzmann equation with three-phonon, four-phonon and isotope scattering, and wave-like tunnelling between branches, on forces from r²SCAN", "program": "The DFT code, phono3py 4.13 and FourPhonon 1.3, with our own scripts for the force constants", "known_error": "In our test of r²SCAN near 300 K on 44 crystals that are bonded in three dimensions, it lay typically 13% above single crystals' measured values and 50% above polycrystals', and one in ten was off by a factor of 2."}, "notes": ["The crystal is taken as perfectly ordered, and any mixing of its elements on one kind of site, as in a solid solution, would usually lower the conductivity, and greatly if their masses differ widely.", "The conductivity is a mean over directions, for the perfect lattice as it is at 0 K, whether or not that survives to this temperature.", "The force constants were fitted to the forces in 76 randomly displaced supercells, with Born charges found by perturbation theory with r²SCAN.", "The strongest bonds set the cubic forces' share, which says little of a loosely held atom.", "The carriers' medians are weighted by the heat that each mode carries, and that of the free path needn't be the product of the other two. These medians follow whichever modes still carry the heat, so more scattering can raise them.", "The carriers' speed along a direction is only its part that way, and the figures that name no direction are of the mean.", "Branches are counted from the lowest at each wavevector.", "The phonons' mesh has 726 wavevectors, and a listed mode's share of the heat is that of all its equivalent wavevectors together. The modes nearest Γ also stand for the longer waves that the mesh misses, so their shares, and those of the lowest frequencies, depend on the mesh.", "Tunnelling between branches is in the conductivity, and is left out of the shares of the heat and of the medians.", "An element's sites are numbered in the order in which the structure lists them.", "Wavevectors q are in the reciprocal axes of the conventional cell.", "The remaining notes are on the crystal's structure and ground state.", "The gap in r²SCAN is typically 20 to 30% too narrow, by our tests."], "structure": {"cell": {"a": 4.154, "c": 22.146}, "sites": [["Ba", "2a", 0, 0, 0], ["Ba", "4e", 0, 0, 0.1755], ["Sc", "4e", 0, 0, 0.4097], ["O", "2b", 0, 0, 0.5], ["O", "8g", 0, 0.5, 0.1014], ["F", "4e", 0, 0, 0.2998]], "relaxed_in": "r²SCAN", "starting_structure": "a calculated one, made by putting other elements into a structure from the Materials Project or the Crystallography Open Database and relaxing it with the learned potential PET-OMat"}, "values": {"conductivity_W_per_m_K": 3.6, "conductivity_by_axis_W_per_m_K": {"a": 4.4, "b": 4.4, "c": 1.9}, "isotopically_pure_conductivity_W_per_m_K": 3.6, "conductivity_in_100_nm_grains_W_per_m_K": 2.7, "conductivity_by_axis_within_one_100_nm_grain_W_per_m_K": {"a": 3.6, "b": 3.6, "c": 1.1}, "frequency_below_which_heat_is_carried_in_100_nm_grains_cm-1": {"50%": 97, "90%": 350}, "percent_of_heat_by_the_lowest_three_branches_in_100_nm_grains": 41, "lattice_thermal_diffusivity_mm2_per_s": 1.6, "isochoric_heat_capacity_MJ_per_m3_K": 2.23, "heat_carriers": {"median_free_path_nm": 13, "median_speed_km_per_s": 2.6, "median_lifetime_ps": 6.2, "percent_of_heat_capacity_that_carries_half_the_heat": 1.5}, "heat_carriers_along_the_best_direction": {"median_speed_km_per_s": 2.1, "median_lifetime_ps": 4.6, "percent_of_heat_capacity_that_carries_half_the_heat": 1.6}, "heat_carriers_along_the_worst_direction": {"median_speed_km_per_s": 2.3, "median_lifetime_ps": 21, "percent_of_heat_capacity_that_carries_half_the_heat": 0.04}, "frequency_below_which_heat_is_carried_cm-1": {"50%": 62, "90%": 340}, "percent_of_heat_by_frequency_cm-1": {"0 to 50": 42, "50 to 100": 21, "100 to 150": 4, "150 to 200": 2, "200 to 250": 6, "250 to 300": 9, "300 to 350": 8, "350 to 400": 3, "over 400": 5}, "percent_of_heat_by_branch": {"1": 19, "2": 20, "3": 16, "4": 2, "5": 2, "6": 1, "7 to 36": 40}, "modes_that_carry_the_most_heat": [{"branch": 3, "at": "q = (1/11, 0, 0)", "equivalent_wavevectors": 4, "frequency_cm-1": 41, "speed_km_per_s": 5.3, "lifetime_ps": 23, "percent_of_heat": 5.1}, {"branch": 3, "at": "q = (1/11, 0, 1/3)", "equivalent_wavevectors": 8, "frequency_cm-1": 45, "speed_km_per_s": 4.7, "lifetime_ps": 16, "percent_of_heat": 4.5}, {"branch": 1, "at": "q = (0, 0, 1/3)", "equivalent_wavevectors": 2, "frequency_cm-1": 12, "speed_km_per_s": 2.3, "lifetime_ps": 280, "percent_of_heat": 3.5}, {"branch": 2, "at": "q = (0, 0, 1/3)", "equivalent_wavevectors": 2, "frequency_cm-1": 12, "speed_km_per_s": 2.3, "lifetime_ps": 280, "percent_of_heat": 3.5}, {"branch": 2, "at": "q = (1/11, 0, 1/3)", "equivalent_wavevectors": 8, "frequency_cm-1": 30, "speed_km_per_s": 3.3, "lifetime_ps": 21, "percent_of_heat": 2.9}, {"branch": 1, "at": "q = (1/11, 0, 0)", "equivalent_wavevectors": 4, "frequency_cm-1": 19, "speed_km_per_s": 2.7, "lifetime_ps": 47, "percent_of_heat": 2.6}, {"branch": 2, "at": "q = (1/11, 0, 0)", "equivalent_wavevectors": 4, "frequency_cm-1": 27, "speed_km_per_s": 3.5, "lifetime_ps": 25, "percent_of_heat": 2.4}, {"branch": 1, "at": "q = (1/11, 0, 2/3)", "equivalent_wavevectors": 8, "frequency_cm-1": 35, "speed_km_per_s": 2.9, "lifetime_ps": 22, "percent_of_heat": 1.7}], "heat_capacity_weighted_anharmonic_linewidth_percent_of_frequency": 3.4, "cubic_forces_at_classical_thermal_displacements_percent_of_harmonic": 15, "four_phonon_percent_of_heat_carrying_phonons_scattering": 14, "tunnelling_percent_of_conductivity": 10}, "ground_state": {"method": "r²SCAN", "program": "dft", "energy_above_hull_meV_per_atom": 0, "magnetic_order": "none"}, "notes_on_the_results": {"notes": ["The conductivity would be 17% higher without four-phonon scattering, and 1% lower in the relaxation-time approximation.", "Our own correction for the longest sound waves, which phono3py's mesh samples poorly, gives 10% of the conductivity.", "The grains' walls are taken to scatter every phonon. The conductivity in grains includes 0.37 W/(m K) of tunnelling, which was calculated again with the walls' scattering added to the modes' widths. The values by axis within one grain include tunnelling.", "Tunnelling isn't calculated again for the mean values without four-phonon scattering and with one isotope of each element, but is held at 0.37 W/(m K).", "By the fitted force constants, the lowest optical mode at Γ is 63 cm⁻¹, moving the atoms mostly perpendicular to c, with 80% of its kinetic energy on Ba (80% on Ba2); and the lowest mode of the waves that double the cell, at the zone-boundary point q = (0, 0, 1), is 27 cm⁻¹, moving the atoms mostly perpendicular to c, with 68% of its kinetic energy on Ba (39% on Ba2 and 29% on Ba1), 15% on Sc and 13% on O (11% on O2). Under 40 cm⁻¹ the fit can be off by tens of cm⁻¹, and can hide a weak instability. A mode can be low because its atoms are heavy, so these shares needn't show which atom is held most loosely.", "A separate calculation of its harmonic spectrum, by frozen waves, found no imaginary mode at its own wavevectors."]}, "run_times": {"this_property": ["Drawing of randomly displaced supercells: 1 s on 4 vCPUs (AMD EPYC).", "r²SCAN single point, 40 runs: from 12 s (48 atoms, 3 k-points) to 28 s (36 atoms, 12 k-points) on 4 vCPUs (AMD EPYC), summing to 14 min.", "r²SCAN single point, 40 runs: from 9 s (48 atoms, 2×2×2 k-mesh) to 25 s (60 atoms, 2×2×2 k-mesh) on 16 vCPUs, summing to 8.9 min.", "r²SCAN DFPT permittivity and Born charges with their ground state (12 atoms, 49 k-points, further k-points of its own for the field's response): 19 s on 4 vCPUs (AMD EPYC).", "phono3py and FourPhonon, phonon Boltzmann transport with three-phonon scattering and randomly sampled four-phonon processes, after a fit of force constants to given forces (12 atoms, 726 three-phonon q-points): 3.6 min on 16 vCPUs (Intel Xeon).", "Together these used 4.3 vCPU-hours."]}}